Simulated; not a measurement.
{"formula": "BiGeF5", "space_group": "P1", "property": "Raman spectrum", "method": {"name": "harmonic modes at Γ, from force constants, Born charges and Raman tensors by perturbation theory in r²SCAN, with Placzek's formula for a powder's areas at 532 nm and 300 K, off resonance", "program": "The DFT code, with our own scripts for the modes, their symmetries and their areas", "known_error": "In our tests on 40 insulators, half of 110 measured Raman lines were met within 1.4%, and nine in ten within 7%; the line of largest area was the one that is measured strongest in 8 of 10 crystals (whose spectra we took from memory), and no efficiency was set against a measured one."}, "notes": ["Strongest means of largest area. Widths aren't calculated, and a narrow line may stand taller.", "Only a few kinds of bond are examined in naming a mode's motion, so it may also stretch others.", "The vibrations are calculated without spin–orbit coupling, which can shift them with such heavy atoms.", "Stability away from Γ wasn't calculated.", "The remaining notes are on the crystal's structure and ground state.", "Without spin–orbit coupling, the gap in r²SCAN of a compound of Pb, Bi or Po can be far wider than the real one, as it is in PbTe and Bi₂Te₃.", "With spin–orbit coupling a gap in r²SCAN is usually too narrow, so it needn't be nearer the real one than the gap without."], "caution": "Some of these results are doubtful; see the notes after them.", "structure": {"cell": {"a": 4.938, "b": 6.8, "c": 7.163, "alpha": 97.31, "beta": 107.9, "gamma": 93.8}, "sites": [["Bi", "1a", 0, 0, 0], ["Bi", "1a", 0.4874, 0.4942, 0.0231], ["Ge", "1a", 0.1819, 0.736, 0.4634], ["Ge", "1a", 0.7424, 0.2378, 0.561], ["F", "1a", 0.0941, 0.2777, 0.7887], ["F", "1a", 0.1046, 0.9684, 0.3376], ["F", "1a", 0.0682, 0.8384, 0.6738], ["F", "1a", 0.1177, 0.6597, 0.0518], ["F", "1a", 0.3078, 0.3032, 0.1862], ["F", "1a", 0.5937, 0.4268, 0.6988], ["F", "1a", 0.6308, 0.0429, 0.6954], ["F", "1a", 0.6102, 0.8367, 0.9966], ["F", "1a", 0.7506, 0.2293, 0.0717], ["F", "1a", 0.7841, 0.6256, 0.3326]], "relaxed_in": "r²SCAN", "starting_structure": "a calculated one from the Alexandria database"}, "values": {"lines_allowed_by_symmetry": 39, "strongest_line_cm-1": 57, "strongest_line_percent_of_area": 8, "strongest_line_efficiency_1e-9_per_cm_per_sr": 30, "total_efficiency_1e-9_per_cm_per_sr": 380, "lines": [{"frequency_cm-1": 40, "symmetry": "A", "area_percent_of_strongest": null, "kinetic_energy_and_motion": "F 43%, Bi 30%, Ge 27%"}, {"frequency_cm-1": 57, "symmetry": "A", "area_percent_of_strongest": 100, "kinetic_energy_and_motion": "F 58%, Ge 25%, Bi 17%"}, {"frequency_cm-1": 62, "symmetry": "A", "area_percent_of_strongest": 44, "kinetic_energy_and_motion": "F 57%, Ge 25%, Bi 18%"}, {"frequency_cm-1": 72, "symmetry": "A", "area_percent_of_strongest": 20, "kinetic_energy_and_motion": "F 63%, Bi 25%"}, {"frequency_cm-1": 79, "symmetry": "A", "area_percent_of_strongest": 57, "kinetic_energy_and_motion": "F 46%, Ge 29%, Bi 25%"}, {"frequency_cm-1": 86, "symmetry": "A", "area_percent_of_strongest": 51, "kinetic_energy_and_motion": "Bi 41%, F 35%, Ge 23%"}, {"frequency_cm-1": 93, "symmetry": "A", "area_percent_of_strongest": 26, "kinetic_energy_and_motion": "F 79%, Bi 15%"}, {"frequency_cm-1": 100, "symmetry": "A", "area_percent_of_strongest": 38, "kinetic_energy_and_motion": "F 49%, Ge 42%; shifts GeF₃ groups"}, {"frequency_cm-1": 105, "symmetry": "A", "area_percent_of_strongest": 14, "kinetic_energy_and_motion": "Bi 48%, F 38%"}, {"frequency_cm-1": 111, "symmetry": "A", "area_percent_of_strongest": 82, "kinetic_energy_and_motion": "F 55%, Ge 24%, Bi 21%"}, {"frequency_cm-1": 114, "symmetry": "A", "area_percent_of_strongest": 58, "kinetic_energy_and_motion": "F 46%, Ge 44%"}, {"frequency_cm-1": 122, "symmetry": "A", "area_percent_of_strongest": 32, "kinetic_energy_and_motion": "F 77%"}, {"frequency_cm-1": 130, "symmetry": "A", "area_percent_of_strongest": 24, "kinetic_energy_and_motion": "F 79%"}, {"frequency_cm-1": 136, "symmetry": "A", "area_percent_of_strongest": 50, "kinetic_energy_and_motion": "F 84%; stretches Bi–F"}, {"frequency_cm-1": 149, "symmetry": "A", "area_percent_of_strongest": 21, "kinetic_energy_and_motion": "F 60%, Bi 28%"}, {"frequency_cm-1": 154, "symmetry": "A", "area_percent_of_strongest": 12, "kinetic_energy_and_motion": "F 84%"}, {"frequency_cm-1": 164, "symmetry": "A", "area_percent_of_strongest": 28, "kinetic_energy_and_motion": "F 49%, Ge 26%, Bi 25%"}, {"frequency_cm-1": 166, "symmetry": "A", "area_percent_of_strongest": 20, "kinetic_energy_and_motion": "F 73%, Bi 20%"}, {"frequency_cm-1": 174, "symmetry": "A", "area_percent_of_strongest": 20, "kinetic_energy_and_motion": "F 93%; turns GeF₃ groups"}, {"frequency_cm-1": 200, "symmetry": "A", "area_percent_of_strongest": 18, "kinetic_energy_and_motion": "F 77%, Bi 18%"}, {"frequency_cm-1": 210, "symmetry": "A", "area_percent_of_strongest": 47, "kinetic_energy_and_motion": "F 91%"}, {"frequency_cm-1": 221, "symmetry": "A", "area_percent_of_strongest": 19, "kinetic_energy_and_motion": "F 82%; stretches Bi–F"}, {"frequency_cm-1": 228, "symmetry": "A", "area_percent_of_strongest": 26, "kinetic_energy_and_motion": "F 92%; bends GeF₃ groups"}, {"frequency_cm-1": 232, "symmetry": "A", "area_percent_of_strongest": 9, "kinetic_energy_and_motion": "F 94%; bends GeF₃ groups"}, {"frequency_cm-1": 242, "symmetry": "A", "area_percent_of_strongest": 22, "kinetic_energy_and_motion": "F 96%; bends GeF₃ groups"}, {"frequency_cm-1": 260, "symmetry": "A", "area_percent_of_strongest": 38, "kinetic_energy_and_motion": "F 85%"}, {"frequency_cm-1": 273, "symmetry": "A", "area_percent_of_strongest": 15, "kinetic_energy_and_motion": "F 96%"}, {"frequency_cm-1": 287, "symmetry": "A", "area_percent_of_strongest": 10, "kinetic_energy_and_motion": "F 75%, Ge 22%; bends GeF₃ groups"}, {"frequency_cm-1": 296, "symmetry": "A", "area_percent_of_strongest": 26, "kinetic_energy_and_motion": "F 89%; stretches Bi–F"}, {"frequency_cm-1": 308, "symmetry": "A", "area_percent_of_strongest": 24, "kinetic_energy_and_motion": "F 90%; bends GeF₃ groups"}, {"frequency_cm-1": 322, "symmetry": "A", "area_percent_of_strongest": 40, "kinetic_energy_and_motion": "F 91%; stretches Ge–F antisymmetrically"}, {"frequency_cm-1": 343, "symmetry": "A", "area_percent_of_strongest": 64, "kinetic_energy_and_motion": "F 96%; stretches Bi–F"}, {"frequency_cm-1": 363, "symmetry": "A", "area_percent_of_strongest": 33, "kinetic_energy_and_motion": "F 85%; stretches Ge–F antisymmetrically"}, {"frequency_cm-1": 383, "symmetry": "A", "area_percent_of_strongest": 48, "kinetic_energy_and_motion": "F 94%; stretches Bi–F"}, {"frequency_cm-1": 392, "symmetry": "A", "area_percent_of_strongest": 60, "kinetic_energy_and_motion": "F 82%, Ge 16%; stretches Ge–F antisymmetrically"}, {"frequency_cm-1": 424, "symmetry": "A", "area_percent_of_strongest": 36, "kinetic_energy_and_motion": "F 82%, Ge 17%; stretches Ge–F antisymmetrically"}, {"frequency_cm-1": 483, "symmetry": "A", "area_percent_of_strongest": 6, "kinetic_energy_and_motion": "F 90%; stretches Bi–F"}, {"frequency_cm-1": 518, "symmetry": "A", "area_percent_of_strongest": 9, "kinetic_energy_and_motion": "F 83%, Ge 17%; stretches Ge–F symmetrically"}, {"frequency_cm-1": 531, "symmetry": "A", "area_percent_of_strongest": 12, "kinetic_energy_and_motion": "F 87%; stretches Ge–F"}], "optical_modes_by_where_symmetry_allows_them": {"Raman and infrared": "39A"}, "mean_electronic_permittivity": 2.93}, "ground_state": {"method": "r²SCAN", "program": "dft", "energy_above_hull_meV_per_atom": 47, "magnetic_order": "none"}, "notes_on_the_results": {"notes": ["Its lines under 50 cm⁻¹ aren't counted among the strongest, in the shares or in the efficiencies. They lie close to the laser's own line, and their areas go nearly as the inverse square of an unsure frequency. As calculated, and in percent of the strongest line above 50 cm⁻¹, the area is 20 at 40 cm⁻¹.", "The line at 111 cm⁻¹ is 82% as strong as the strongest, so a small error could make them change places.", "In the vibration at 57 cm⁻¹, with the largest move of an atom taken as 0.1 Å, the first-order changes of length include −0.02 to +0.03 Å for Bi–F (2.15 to 2.53 Å long, and changing most at 2.41).", "For the three strongest lines above 50 cm⁻¹, the sites with at least 15% of the kinetic energy are: Ge2 (23%) and Bi1 (16%) in the A line at 57 cm⁻¹; Bi1 (19%) in the A line at 111 cm⁻¹; F5 (54%) in the A line at 343 cm⁻¹. An element's sites are numbered in the structure's order.", "Polar modes are given at their transverse frequencies, with only the Raman area that is scattered within about 15 cm⁻¹ of those. Their longitudinal and oblique waves scatter at other frequencies, up to 576 cm⁻¹, and are left out of the lines, the total and the shares.", "The remaining notes are on the crystal's structure and ground state.", "The crystal's relaxation moved far from the starting structure."]}, "run_times": {"this_property": ["r²SCAN DFPT Γ-point phonons, permittivity and Born charges with their ground state (14 atoms, 45 k-points, further k-points of its own for the field's response): 42 s on 16 vCPUs (AMD EPYC).", "r²SCAN DFPT Raman tensors and χ⁽²⁾ with their ground state (14 atoms, 36 k-points, further k-points of its own for the field's response): 65 s on 16 vCPUs (Intel Xeon).", "Together these used 29 vCPU-minutes."]}}